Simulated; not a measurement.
{"formula": "Sr3Rh8B6", "space_group": "Fmmm", "property": "orbital make-up of the electronic states", "method": {"name": "r²SCAN, with Löwdin's projections of the states", "program": "our DFT code", "known_error": "In our tests on 61 crystals, our DFT code and VASP agreed within 0.05 eV on a centre and 1 point on a share nine times in ten, but another choice of orbitals often changes a share by 10 to 60% of itself, and typically moves a centre by 0.1 eV, or by 0.3 for an early metal's d and 0.7 for a metal's p."}, "notes": ["Our DFT code projects the states on free atoms' orbitals, made orthogonal by Löwdin's method, and our own script averages over energy, so counts and shares are approximate.", "A shell's centre is the mean energy of the middle 80% of its filled states, over all its element's atoms, and its marks are the means around their 10% and 90% points. Its count includes its share of the bonds, so a formally empty shell has one too.", "Energies are from the Fermi level, and states are counted down to −12 eV, or −17 for B 2p. A shell may have gaps between its marks, so its centre is a mean and needn't be a level. Weight in a distant band can pull a mark far out, and the centre too.", "Densities of states are of both spins, and are converged to about 5%, except beside narrow peaks and in dips. Those at the Fermi level are averaged over about 0.1 eV, so beside a steep edge they take in its tail.", "The rest of the states lies in shells that aren't named, such as most elements' outer s, or in no orbital, as between the atoms. Most metals' empty p shells aren't projected on, so their neighbours' counts and shares take in part of that weight.", "The empty d shell of Sr is projected on for the shares, and not for the counts.", "The d shell of Sr is wide enough to take in part of the neighbours' states, so its weight at the Fermi level can be too high."], "values": {"filled_shells": {"Rh 4d": {"electrons_per_atom": 8.3, "centre_eV": -3.11, "lower_mark_eV": -5.9, "upper_mark_eV": -1.3}, "B 2p": {"electrons_per_atom": 2.4, "centre_eV": -3.93, "lower_mark_eV": -6.1, "upper_mark_eV": -1.0}}, "states_at_the_fermi_level_per_eV_per_atom": 0.27, "mean_states_per_eV_per_atom_in_ranges_from_the_fermi_level": {"−1.5 to 0 eV": 0.51, "−0.3 to 0 eV": 0.34, "0 to 0.3 eV": 0.24, "0 to 1.5 eV": 0.3}, "shares_at_the_fermi_level_percent": {"Rh 4d": 48, "B 2p": 32, "Sr 4d": 9, "the rest": 12}, "states_at_the_fermi_level_per_eV_per_atom_of_its_element": {"Sr 4d": 0.13, "Rh 4d": 0.28, "B 2p": 0.25}}, "structure": {"cell": {"a": 5.578, "b": 9.961, "c": 17.099}, "sites": [["Sr", "4a", 0, 0, 0], ["Sr", "8i", 0, 0, 0.1833], ["Rh", "8f", 0.25, 0.25, 0.25], ["Rh", "8i", 0, 0, 0.4132], ["Rh", "16j", 0.25, 0.25, 0.0842], ["B", "8h", 0, 0.3358, 0], ["B", "16m", 0, 0.1655, 0.331]], "relaxed_in": "r²SCAN", "starting_structure": "a measured one from the Crystallography Open Database"}, "ground_state": {"method": "r²SCAN", "program": "our DFT code", "energy_above_hull_meV_per_atom": 0, "magnetic_order": "none"}, "notes_on_the_results": {"notes": ["Within 1.5 eV of the Fermi level the density of states, per eV and atom and averaged over about 0.1 eV, is highest (1.32) at the lower end of that range. Within 1.5 eV of the Fermi level it is lowest (0.12) at +0.65 eV."]}, "run_times": {"this_property": ["Our DFT code, r²SCAN single point with density of states, 2 runs (17 atoms, 8×8×8 k-mesh, 14×14×14 k-mesh for the density of states): 69 to 71 s each on 16 vCPUs (AMD EPYC).", "Of these, the runs added for the analysis of the shells (methods run: r²SCAN) used 19 vCPU-minutes.", "Of these, the runs added for the analysis of the Fermi level (methods run: r²SCAN) used 18 vCPU-minutes.", "A calculation may also rest on runs that weren't added for it."]}}